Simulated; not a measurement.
{"material": "amorphous SiO₂/largely crystalline HfO₂ with an oxide layer of 50% P and 50% Y", "family": "dipole layers between amorphous silica and largely crystalline hafnia", "design": {"dopant": "P", "codopant": "Y", "share": 50}, "added_cations_1e14_per_cm2": {"P": 3.63, "Y": 3.63}, "method": "Learned potentials made this structure. NEP89 quenched the two films, and PET-MAD relaxed them, and then, with every mass set to 25 u, melted the middle of the stack at 5000 K, held it at 3200 K for 4.5 ps, cooled it to 1400 K in 9 ps and then to 100 K, and relaxed it. r²SCAN at 500 eV (PAW, Γ point, dipole correction) then relaxed it for up to 12 steps, towards 0.12 eV/Å. Atoms tagged 0 stayed where the potentials put them, and those tagged 2 moved as one body. A threshold shift is the vacuum step of a blank, which is the same stack with a layer of HfO₂, less this stack's. In trials with P alone, no chain of bonds joined the silica to the hafnia in 3 of 16 cells. The shift of such a cell is that of two separate faces with the oxide between them, and not of a bonded gate stack.", "check_against_measurements": "This method missed its check: for six elements, differences between mean shifts were 0.32 V off, where 0.25 was allowed and predicting no change gives 0.44. That supports a large change's direction, and not its size. The other quantities are unchecked. No measured shift was compared for P. Measured with Y alone, in other stacks: −0.14 V for 0.1 nm of its oxide, and −0.22 V for 0.7 nm (Zheng et al., IEEE Transactions on Electron Devices, 2022).", "limits": "There is no silicon channel, gate metal or fixed charge, and the layer was put at the interface by hand. The potentials have no explicit long-range electrostatics. PET-MAD's energies favour large dipoles more than r²SCAN's do, so it probably exaggerates differences between layers. The slab's free faces can set its gap.", "note": "This is one small glass. Its step scatters by about 0.8 V from glass to glass, so only the mean of many is a prediction. A state's shares are as the DFT code divides it among the atoms, and another division would give other shares.", "caution": "Some of these results are doubtful; see the notes after them.", "zero_of_the_shifts": "The blank only adds HfO₂ to HfO₂, which should shift nothing, yet its vacuum step lies 0.26 ± 0.05 V from that of the stack with no layer, for an unknown cause. So the zero of these shifts is unsure by about that much, and those from the blank were mostly more negative than the measured ones.", "threshold_shift_of_all_cells_V": {"mean": -0.352, "standard_error": 0.103, "cells": 126, "mean_from_the_stack_with_no_layer": -0.091}, "r2SCAN": {"vacuum_step_hafnia_less_silica_eV": 0.204, "slab_gap_eV": 3.957, "highest_filled_state_shares": {"O": 0.95, "Si": 0.0, "Hf": 0.05, "Y": 0.0, "P": 0.0}, "lowest_empty_state_shares": {"O": 0.7, "Si": 0.29, "Hf": 0.0, "Y": 0.0, "P": 0.0}, "threshold_shift_V": -1.848, "largest_force_left_eV_per_angstrom": 0.064, "dopants": {"P": {"effective_coordination_number": 3.95, "oxygen_bond_angstrom": 1.54, "share_of_its_oxygens_on_Si": 0.19, "share_of_its_oxygens_on_Hf": 0.44}, "Y": {"effective_coordination_number": 4.94, "oxygen_bond_angstrom": 2.25, "share_of_its_oxygens_on_Si": 0.1, "share_of_its_oxygens_on_Hf": 0.6}}, "Si_O_Si_bridges": 46, "oxygens_on_one_Si": 4, "O_O_bonds": 0}, "structure_from_the_learned_potentials": {"cell_angstrom": [10.5, 10.5, 30.0], "elements": "O O O O O O Si Si Si O O O Si O Si Si Si Si O O O O O Si O O O Si O O Si O O O Si O O O Si O O Si O O O O O Si Si O Si O O O O O Si O O Si O Si O Si Si Si O O Si O O O O Hf Hf O Hf Hf O O Hf O O O Hf O O O O O O O Hf O Hf O O O O O Hf Hf O O O Hf Hf Hf O Hf O Hf O O O Hf O Hf O O O O O Hf O O O O O Hf O O Hf O Hf O O O Hf O O Hf Hf O Y O P P O O O O P O O O O O O Y O Y P O Y O O O", "tags": "110011000000110100011000011101011011011011000001000010111000010101010111122221121222212121222121212221222112111121121212212111122212111111112212111111111111111111111111", "positions_angstrom": [[9.586, 8.463, 16.847], [3.134, 5.874, 11.024], [2.245, 6.961, 6.082], [9.739, 0.756, 5.296], [0.981, 1.737, 11.515], [6.021, 10.435, 10.748], [4.377, 3.445, 6.864], [8.325, 4.834, 6.644], [2.793, 5.748, 7.011], [3.972, 4.904, 6.232], [1.731, 2.239, 8.934], [9.006, 8.667, 5.624], [5.969, 3.036, 13.501], [4.72, 8.115, 14.566], [6.05, 4.673, 8.872], [6.832, 0.6, 11.996], [5.438, 9.182, 6.7], [8.047, 7.608, 6.421], [8.058, 1.578, 7.067], [3.103, 3.125, 11.066], [3.566, 8.209, 10.344], [2.16, 9.079, 7.833], [0.265, 2.458, 6.872], [9.608, 6.411, 8.655], [4.755, 3.789, 8.424], [7.011, 3.967, 10.019], [2.385, 8.965, 15.133], [1.75, 0.908, 12.722], [3.973, 8.956, 6.025], [9.258, 3.978, 11.603], [6.451, 1.424, 6.944], [7.822, 1.742, 11.318], [2.292, 4.591, 13.188], [10.213, 9.863, 7.503], [10.282, 5.089, 11.098], [0.877, 4.208, 10.309], [1.187, 9.284, 5.426], [5.424, 6.03, 9.63], [3.247, 3.334, 12.66], [9.506, 5.06, 7.757], [9.411, 6.102, 10.199], [2.224, 6.026, 12.341], [5.422, 9.258, 8.343], [1.712, 4.614, 7.483], [3.032, 2.526, 6.75], [6.487, 8.022, 6.294], [5.645, 2.652, 6.232], [3.915, 6.685, 9.82], [9.346, 2.083, 6.206], [3.34, 6.514, 8.323], [2.411, 8.58, 6.297], [6.914, 4.845, 7.491], [5.848, 1.509, 12.996], [8.411, 7.38, 8.03], [1.104, 9.466, 9.95], [7.398, 9.959, 12.945], [1.64, 2.783, 10.438], [0.404, 7.352, 8.426], [8.251, 6.157, 5.707], [1.647, 2.975, 7.505], [6.047, 0.08, 6.141], [2.683, 9.597, 10.463], [5.942, 1.275, 8.477], [7.784, 3.37, 11.334], [10.173, 9.781, 5.882], [5.249, 0.056, 9.335], [8.738, 3.546, 5.723], [3.656, 0.195, 9.726], [0.667, 8.96, 8.447], [7.136, 3.812, 12.753], [2.431, 10.104, 12.025], [4.67, 3.871, 13.082], [6.858, 6.44, 19.704], [2.056, 4.389, 23.172], [9.053, 4.383, 23.178], [0.304, 0.248, 22.88], [0.309, 6.972, 24.273], [5.537, 5.035, 19.195], [5.491, 9.009, 20.83], [7.307, 5.498, 22.893], [1.898, 0.282, 19.507], [7.307, 0.249, 22.887], [5.558, 5.829, 24.704], [0.288, 2.969, 22.689], [3.805, 1.72, 24.273], [9.108, 9.311, 21.094], [2.054, 0.58, 24.69], [7.439, 9.212, 18.838], [5.553, 3.017, 24.657], [9.206, 6.915, 20.462], [2.064, 8.272, 24.636], [3.823, 8.222, 22.685], [0.3, 1.721, 24.272], [1.932, 4.486, 17.496], [3.814, 6.975, 24.272], [9.384, 1.605, 20.584], [9.06, 8.27, 24.65], [3.743, 3.805, 19.035], [2.06, 5.833, 24.696], [2.048, 3.019, 24.639], [5.56, 9.634, 23.168], [0.304, 8.139, 20.469], [9.056, 0.574, 24.698], [3.809, 0.249, 22.878], [5.564, 8.271, 24.648], [7.617, 2.459, 20.483], [7.457, 8.22, 20.536], [5.559, 4.384, 23.181], [7.148, 10.18, 16.434], [2.07, 5.434, 19.394], [2.131, 4.163, 21.032], [2.746, 2.615, 17.56], [5.551, 0.574, 24.696], [5.713, 1.571, 20.458], [1.981, 6.914, 20.902], [7.303, 1.721, 24.28], [3.089, 9.153, 18.751], [9.055, 9.634, 23.171], [2.007, 9.435, 21.054], [9.062, 5.827, 24.702], [3.813, 2.97, 22.692], [1.133, 2.063, 18.711], [3.811, 5.496, 22.888], [3.911, 2.588, 20.67], [0.679, 2.837, 15.352], [5.379, 4.171, 21.015], [3.673, 3.6, 15.766], [9.047, 3.018, 24.656], [7.301, 2.967, 22.695], [2.058, 9.638, 23.165], [7.706, 1.297, 18.621], [0.306, 5.495, 22.887], [3.624, 8.113, 20.467], [0.946, 7.031, 18.675], [0.369, 2.891, 20.574], [8.948, 4.096, 21.078], [8.09, 7.267, 15.257], [2.07, 1.599, 21.036], [8.694, 10.332, 17.664], [3.606, 1.237, 18.945], [0.303, 8.22, 22.687], [7.312, 6.974, 24.279], [8.804, 5.33, 19.337], [7.313, 8.219, 22.69], [1.552, 4.919, 15.497], [6.132, 3.196, 15.118], [0.745, 1.318, 15.508], [5.126, 3.445, 16.288], [0.293, 9.672, 18.852], [0.803, 0.649, 14.047], [0.021, 6.516, 15.711], [0.156, 4.537, 19.338], [3.243, 7.791, 14.722], [8.732, 6.125, 17.426], [2.854, 1.937, 13.349], [5.575, 4.647, 17.095], [10.049, 0.692, 16.216], [4.012, 6.447, 19.356], [2.713, 7.224, 13.305], [1.405, 8.432, 17.149], [7.332, 3.926, 19.085], [5.741, 0.376, 18.558], [9.186, 7.054, 16.293], [0.615, 6.086, 12.092], [6.788, 8.95, 14.726], [2.03, 1.004, 16.323], [2.944, 6.672, 15.746], [5.015, 2.156, 17.121]]}, "structure_after_r2SCAN": {"cell_angstrom": [10.5, 10.5, 30.0], "elements": "O O O O O O Si Si Si O O O Si O Si Si Si Si O O O O O Si O O O Si O O Si O O O Si O O O Si O O Si O O O O O Si Si O Si O O O O O Si O O Si O Si O Si Si Si O O Si O O O O Hf Hf O Hf Hf O O Hf O O O Hf O O O O O O O Hf O Hf O O O O O Hf Hf O O O Hf Hf Hf O Hf O Hf O O O Hf O Hf O O O O O Hf O O O O O Hf O O Hf O Hf O O O Hf O O Hf Hf O Y O P P O O O O P O O O O O O Y O Y P O Y O O O", "tags": "110011000000110100011000011101011011011011000001000010111000010101010111122221121222212121222121212221222112111121121212212111122212111111112212111111111111111111111111", "positions_angstrom": [[9.496, 8.172, 16.689], [3.118, 5.807, 10.952], [2.245, 6.961, 6.082], [9.739, 0.756, 5.296], [0.971, 1.677, 11.472], [6.042, 10.367, 10.7], [4.377, 3.445, 6.864], [8.325, 4.834, 6.644], [2.793, 5.748, 7.011], [3.972, 4.904, 6.232], [1.731, 2.239, 8.934], [9.006, 8.667, 5.624], [5.983, 2.921, 13.43], [4.774, 7.885, 14.507], [6.05, 4.673, 8.872], [6.884, 0.521, 11.93], [5.438, 9.182, 6.7], [8.047, 7.608, 6.421], [8.058, 1.578, 7.067], [3.118, 3.042, 11.035], [3.585, 8.182, 10.331], [2.16, 9.079, 7.833], [0.265, 2.458, 6.872], [9.608, 6.411, 8.655], [4.755, 3.789, 8.424], [7.014, 3.937, 9.992], [2.455, 8.754, 15.101], [1.724, 0.821, 12.672], [3.973, 8.956, 6.025], [9.261, 3.927, 11.554], [6.451, 1.424, 6.944], [7.849, 1.679, 11.235], [2.29, 4.489, 13.106], [10.213, 9.863, 7.503], [10.28, 5.051, 11.082], [0.885, 4.178, 10.299], [1.187, 9.284, 5.426], [5.439, 6.029, 9.62], [3.26, 3.232, 12.633], [9.506, 5.06, 7.757], [9.418, 6.083, 10.19], [2.23, 5.936, 12.288], [5.422, 9.258, 8.343], [1.712, 4.614, 7.483], [3.032, 2.526, 6.75], [6.487, 8.022, 6.294], [5.645, 2.652, 6.232], [3.923, 6.662, 9.814], [9.346, 2.083, 6.206], [3.34, 6.514, 8.323], [2.411, 8.58, 6.297], [6.914, 4.845, 7.491], [5.858, 1.418, 12.872], [8.411, 7.38, 8.03], [1.113, 9.451, 9.941], [7.468, 9.87, 12.843], [1.639, 2.748, 10.439], [0.404, 7.352, 8.426], [8.251, 6.157, 5.707], [1.647, 2.975, 7.505], [6.047, 0.08, 6.141], [2.7, 9.564, 10.443], [5.942, 1.275, 8.477], [7.795, 3.303, 11.29], [10.173, 9.781, 5.882], [5.247, 0.05, 9.325], [8.738, 3.546, 5.723], [3.653, 0.178, 9.7], [0.667, 8.96, 8.447], [7.152, 3.724, 12.712], [2.46, 10.046, 11.992], [4.689, 3.772, 13.019], [6.783, 6.107, 19.49], [1.962, 4.014, 22.978], [8.959, 4.008, 22.984], [0.21, -0.128, 22.686], [0.216, 6.597, 24.08], [5.45, 4.705, 19.046], [5.397, 8.667, 20.623], [7.213, 5.123, 22.699], [1.815, -0.044, 19.325], [7.213, -0.126, 22.693], [5.465, 5.454, 24.51], [0.195, 2.594, 22.495], [3.712, 1.344, 24.079], [9.02, 8.959, 20.889], [1.96, 0.204, 24.496], [7.359, 8.887, 18.667], [5.459, 2.642, 24.464], [9.115, 6.57, 20.248], [1.97, 7.897, 24.442], [3.729, 7.846, 22.491], [0.206, 1.346, 24.078], [1.893, 4.193, 17.344], [3.72, 6.6, 24.079], [9.289, 1.265, 20.36], [8.966, 7.895, 24.456], [3.664, 3.467, 18.881], [1.966, 5.458, 24.502], [1.954, 2.644, 24.445], [5.466, 9.259, 22.975], [0.203, 7.8, 20.291], [8.962, 0.199, 24.504], [3.715, -0.126, 22.684], [5.47, 7.896, 24.454], [7.515, 2.129, 20.294], [7.369, 7.864, 20.351], [5.465, 4.008, 22.987], [7.128, 9.87, 16.275], [1.987, 5.106, 19.254], [2.041, 3.802, 20.846], [2.681, 2.309, 17.403], [5.457, 0.199, 24.502], [5.619, 1.21, 20.288], [1.881, 6.569, 20.736], [7.209, 1.346, 24.086], [2.996, 8.816, 18.573], [8.961, 9.258, 22.977], [1.905, 9.089, 20.854], [8.968, 5.452, 24.508], [3.72, 2.595, 22.498], [1.068, 1.761, 18.532], [3.717, 5.121, 22.694], [3.826, 2.226, 20.494], [0.599, 2.611, 15.244], [5.317, 3.798, 20.837], [3.629, 3.323, 15.598], [8.953, 2.642, 24.462], [7.208, 2.592, 22.501], [1.964, 9.263, 22.971], [7.579, 0.976, 18.454], [0.212, 5.12, 22.693], [3.526, 7.773, 20.292], [0.872, 6.726, 18.505], [0.266, 2.558, 20.383], [8.854, 3.748, 20.869], [8.101, 6.964, 15.022], [1.976, 1.246, 20.852], [8.639, 10.041, 17.568], [3.524, 0.894, 18.754], [0.21, 7.845, 22.494], [7.218, 6.599, 24.086], [8.716, 4.988, 19.124], [7.219, 7.844, 22.496], [1.507, 4.677, 15.393], [6.128, 2.978, 15.038], [0.643, 1.093, 15.395], [5.063, 3.176, 16.167], [0.187, 9.381, 18.646], [0.727, 0.465, 13.914], [0.031, 6.304, 15.542], [0.074, 4.218, 19.158], [3.294, 7.584, 14.662], [8.708, 5.792, 17.194], [2.821, 1.846, 13.313], [5.47, 4.396, 16.961], [9.941, 0.457, 16.067], [3.93, 6.108, 19.216], [2.773, 7.128, 13.203], [1.321, 8.135, 17.001], [7.242, 3.591, 18.883], [5.65, -0.011, 18.421], [9.155, 6.768, 16.103], [0.618, 6.031, 12.076], [6.845, 8.708, 14.561], [1.935, 0.732, 16.162], [2.955, 6.41, 15.596], [4.956, 1.88, 16.973]]}, "notes_on_the_results": {"known_limit": "The melt's height was fixed by an assumed volume for each oxide, mostly near its crystal's, so the added thickness largely repeats that input, and says little about which volumes suit a glass. Also, the blank's own HfO₂ opens about two Si–O–Si bridges a cell, and leaves about four more oxygens on one Si, so a gain in bridges against the blank needn't mean that a layer makes any. "}, "run_times": ["melt and quench of 2 cells with the learned potential PET-MAD, 64 runs (168 atoms): 2,067 to 4,628 s each on 4 vCPUs (AMD EPYC, Intel Xeon).", "r²SCAN relaxation, 128 runs (168 atoms): 126 to 1,154 s each on 16 vCPUs (AMD EPYC, Intel Xeon).", "HSE06 single point, 4 runs (168 atoms): 426 to 1,003 s each on 16 vCPUs (AMD EPYC, Intel Xeon)."]}